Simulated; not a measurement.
{"formula": "K3Ag2PdF9", "space_group": "P-3m1", "property": "relaxed structure and formation energy", "method": {"name": "r²SCAN", "program": "dft", "known_error": "On oxides and halides in our tests, it missed measured formation enthalpies by 0.07 eV per atom and volumes by 1% on average. Its competing phases and elements may have used any of our builds. Put on one zero, their energies agreed within 0.13 meV per atom in nine of ten, but about one magnetic run in fifty ended in another state."}, "notes": ["A learned potential took the relaxation's first steps, and DFT finished it. No distortion of lower symmetry was looked for, except any that an order of spins or orbitals brings, so the crystal may be unstable against one.", "The hull is built from a list of measured and predicted phases of these elements, in the same method. Most of those were relaxed by a learned potential and then loosely by DFT, which in a few left the potential's cell as it was.", "In our tests the cohesive energies of 22 transition metals missed by 0.4 eV per atom on average, and a compound carries its elements' errors in proportion.", "A label such as K1 counts that element's sites, in the structure's order.", "The formation energy is relative to bcc K, fcc Ag, fcc Pd (ferromagnetic in r²SCAN, unlike the real metal; the moments lower that metal by about 10 meV per Pd atom) and F₂ molecules.", "Our list of phases has no other structure of this formula, so none was compared.", "r²SCAN puts Cu's and Ag's filled d levels too high, so such a compound's gap is typically 1 to 2 eV too narrow, and can close."], "caution": "Some of these results are doubtful; see the notes after them.", "structure": {"cell": {"a": 6.114, "c": 7.482}, "sites": [["K", "1a", 0, 0, 0], ["K", "2d", "1/3", "2/3", 0.2846], ["Ag", "2d", "1/3", "2/3", 0.8177], ["Pd", "1b", 0, 0, 0.5], ["F", "3e", 0.5, 0, 0], ["F", "6i", 0.1538, 0.8462, 0.6552]], "relaxed_in": "r²SCAN", "before_relaxation": {"source": "a calculated one from the Alexandria database", "space_group": "P-3m1", "cell": {"a": 6.22, "c": 7.588}, "sites": [["K", "1a", 0, 0, 0], ["K", "2d", "1/3", "2/3", 0.2896], ["Ag", "2d", "1/3", "2/3", 0.8194], ["Pd", "1b", 0, 0, 0.5], ["F", "3e", 0.5, 0, 0], ["F", "6i", 0.1551, 0.8449, 0.656]]}}, "values": {"formation_energy_eV_per_atom": -2.09, "energy_above_hull_meV_per_atom": 18, "cohesive_energy_eV_per_atom": 3.44, "band_gap_eV": 0.11, "gap_is_direct": true, "least_direct_gap_eV": 0.11, "density_g_per_cm3": 4.18, "volume_Å3_per_atom": 16.15, "magnetic_order": "none", "dimensions_of_bonding": 3, "is_polar": false, "nearest_neighbours_Å": {"Pd–F": 2.0, "Ag–F": 2.23, "K–F": 2.77}, "neighbours": {"K1": "12 F (6 at 3.05 and 6 at 3.06 Å) [KF₁₂ cuboctahedron]", "K2": "12 F (3 at 2.77, 6 at 3.09 and 3 at 3.36 Å) [KF₁₂ cuboctahedron]", "Ag": "6 F (3 at 2.23 and 3 at 2.26 Å) [AgF₆ octahedron, angles 87 to 94°]", "Pd": "6 F at 2.00 Å [PdF₆ octahedron]", "F1": "2 Ag at 2.23 Å (180° apart) and 4 K (2 at 2.77 and 2 at 3.06 Å)", "F2": "1 Pd at 2.00 Å, 1 Ag at 2.26 Å (Pd–F–Ag 177°) and 4 K (1 at 3.05, 2 at 3.09 and 1 at 3.36 Å)"}, "shortest_distances_of_other_pairs_Å": {"K–Ag": 3.49, "K–Pd": 3.74}, "lowest_mixture_of_other_formulas": [{"formula": "K2PdF6", "space_group": "P-3m1", "share_of_atoms": 0.6, "formation_energy_eV_per_atom": -2.335, "structure_is_from": "the Materials Project"}, {"formula": "KAg4F4", "space_group": "I4/m", "share_of_atoms": 0.24, "formation_energy_eV_per_atom": -1.479, "structure_is_from": "our own calculations"}, {"formula": "K2AgF4", "space_group": "P2_1/c", "share_of_atoms": 0.093, "formation_energy_eV_per_atom": -2.307, "structure_is_from": "the Materials Project"}, {"formula": "KAgF3", "space_group": "Pnma", "share_of_atoms": 0.067, "formation_energy_eV_per_atom": -2.045, "structure_is_from": "the Materials Project"}], "energy_above_that_mixture_meV_per_atom": 18}, "notes_on_the_results": {"notes": ["With a gap as narrow as this crystal's, r²SCAN can put the wrong valley lowest, as it does in Ge.", "Through its 6 F, Ag shares corners with 3 Ag (Ag–F–Ag 180°) and 3 Pd. Through its 6 F, Pd shares corners with 6 Ag. That count leaves out K.", "No lower state came from starting with parallel or opposed spins.", "The band gap is direct, at L."]}, "run_times": {"relaxation_and_ground_state": ["The learned potential PET-MAD, first guess at the structure, which DFT may not use (15 atoms): 17 s on 4 vCPUs (AMD EPYC).", "r²SCAN single point, 7 runs: from 14 s (15 atoms, 4×4×4 k-mesh, light settings) to 3.1 min (30 atoms, 32 k-points, spin-polarised, light settings) on 4 vCPUs (Intel Xeon), summing to 5.1 min.", "r²SCAN single point, 2 runs (30 atoms, 32 k-points, spin-polarised, light settings): 25 to 43 s each on 16 vCPUs (Intel Xeon).", "r²SCAN relaxation, 3 runs (15 atoms): from 12 s (100 k-points, 4 steps) to 32 s (144 k-points, spin-polarised, 2 steps) on 16 vCPUs (Intel Xeon), summing to 67 s.", "r²SCAN single point with band energies, 2 runs (15 atoms, 5×5×5 k-mesh): 13 s (bands at 84 k-points) and 15 s (bands at 48 k-points) on 16 vCPUs (Intel Xeon).", "Together these used 65 vCPU-minutes."]}}